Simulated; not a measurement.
{"property": "core-level binding energies and their shifts (XPS)", "surface": "hydroxylated anatase TiO₂(001), with 4.7 terminal OH per nm²", "species": "benzotriazole (benzotriazole), adsorbed whole. 1 of its N is bonded to 1 Ti of the surface.", "structure_from": "r²SCAN+rVV10 in our DFT code relaxed it, after a search with a learned potential. It's the lowest structure found in which the adsorbate stays whole, and its reactions, which may lead lower, weren't searched for. In that functional it lies at -1.14 eV from the clean slab and the free adsorbate.", "series": ["Core levels after adsorption of aromatic rings on hydroxylated anatase TiO₂(001), with 4.7 terminal OH per nm², changing the ring", "Core levels after adsorption of benzotriazole on hydroxylated crystalline oxides, changing the oxide"], "slab": "The slab was cut from the bulk crystal, with 4 trilayers, of which the lowest 2 are held. Split water has opened every third row of its Ti–O–Ti bridges, at places that were sought with the learned potential PET-MAD and ranked in r²SCAN+rVV10. Its back has the same ending, which is held too. Here its cell has 17 H, 78 O, 36 Ti, 6 C and 3 N in all, on 1.28 nm², which makes 0.78 of the added species per nm². The spacing of the opened rows is this cell's, and the slab leaves out the real clean face's reconstruction. One OH in six gives no hydrogen bond.", "definition": "A binding energy is the energy that takes one electron out of that atom's core shell, with the other electrons relaxed and the nuclei held, as in the main line of an X-ray photoelectron spectrum (XPS). It counts from the clean face's vacuum level, with the substrate's own lines held where they are on the clean face, as spectra are aligned in practice. A measured spectrum counts from the sample's Fermi level, and so lies several eV lower, so it's the distances between the lines here, the substrate's included, that compare with one. A shift is this line less the other, so that a positive one is a higher binding energy. Its initial-state part is the change in the depth of the shell's Kohn–Sham level without a hole, and its final-state part is the rest, which is negative where the hole is better screened. Satellites, multiplets and vibrations are left out.", "method": "Plane-wave PAW DFT in VASP 6.6.1, in r²SCAN, HSE06 and PBEsol, all on that one structure, with a cutoff of 450 eV, real-space projectors, Gaussian smearing of 0.05 eV, a shifted 2×2 mesh, and the Coulomb kernel cut off across the vacuum. The PAW files are H, O, Ti_sv, C and N_GW. Each energy is the difference of two self-consistent total energies, with and without the hole (ΔSCF). The hole is spherical and has no spin, and the rest of the core is frozen. The runs have no spin. The electron leaves the slab. Our own classical correction turns the thin slab, with a hole in every cell, into a thick solid with one hole. It treats the hole as a charge in a layered dielectric (after Komsa and Pasquarello, Phys. Rev. Lett. 110, 095505, 2013), whose permittivity is the slab's own answer to a field in r²SCAN. With a hole the bands' fillings are held, with few or no empty bands, so VASP's warnings of too few bands and of their order are expected. The energy is minimised until a step gains under 3 meV, or for at most 16 steps (twice, if those still gain over 30), in PBEsol from the ground state's orbitals, and then in each other functional from the last one's. That aims at the state which grows out of the ground state, though where the hole pulls an empty level down, electrons can drift into it. HSE06 took one point of that mesh, plus r²SCAN's change from there to the whole mesh. Charges are Bader's, from critic2, and count the hole's own. They're only a rough guide to a shift, since a hole makes its atom's basin swell, and the border between two atoms of one element moves easily. So a species' gain of Bader electrons overstates what the hole draws from the slab, most of all where its atom is bonded to the surface. A bond here is a distance within about 0.4 Å of the sum of two covalent radii.", "scale": "The calculation gives only differences, so each functional is made to match one measured line of each element, which no shift depends on: N 1s at 405.52 eV in NH3 gas (as given by Jana and Herbert, 2023); C 1s at 290.84 eV in CH4 gas (as given by Wang and Chong, 2025); Ti 2p3/2 at 453.8 eV from the Fermi level in titanium (as given by the X-Ray Data Booklet), with HSE06 made to match r²SCAN on TiCl4 gas instead; O 1s at 539.9 eV in H2O gas (as given by Ozaki et al., 2016). ", "known_errors": "Our lab check was on OH, water and small molecules on oxides, half of them on TiO₂. r²SCAN missed 14 measured shifts between two lines of one element in one sample by 0.30 eV on average, or 11% of their mean size (HSE06 by 0.31 eV and PBEsol by 0.29 eV), and by 1.1 at most, and had the right sign in 14 of the 14 of 0.2 eV or more. It missed 4 distances between lines of unlike elements by 0.34 eV on average, or 0.16% (HSE06 by 0.26 eV and PBEsol by 0.53 eV), and by 0.5 at most. That met our own marks. It had no case like this one, with such a species on this sort of substrate, so these values' errors may be larger. A transition metal's own line in a compound is less sure: r²SCAN missed 6 measured shifts of Ti, Cr, Fe and Co between gases by 0.45 eV on average, or 18% (HSE06 by 0.30 eV). The scale of Ti is set in a metallic crystal, and carries over to other materials less well. On such scales r²SCAN's binding energies of gases were off from measurements by -0.1 to +0.1 eV for Sn, -1.2 to -0.3 eV for Ti, -1.1 to -0.3 eV for Cr, +0.3 to +0.4 eV for Fe and +0.2 to +0.9 eV for Co (at most 0.3%), and no other element was tested. A distance between such a line and another element's has that error too, and shifts between like compounds should be surer. On the molecules by which we chose the PAW files, r²SCAN's shifts differed on average from those of all-electron PySCF, whose whole core relaxes, by 0.04 eV for N (1%; 8 molecules; 0.02 eV in the final-state part alone), 0.05 eV for C (1%; 10 molecules; 0.03 eV in the final-state part alone), 0.09 eV for Ti (3%; 3 molecules; 0.10 eV in the final-state part alone) and 0.03 eV for O (2%; 8 molecules; 0.05 eV in the final-state part alone). In tests on a few insulators and semiconductors, a line moved by 0.03 eV on average and 0.16 at most with the holes twice as far apart, at the same coverage (21 holes, in PBEsol); by 0.03 eV on average and 0.10 at most with a thicker slab (9 holes, in PBEsol); by 0.01 eV on average and 0.08 at most with a finer k-mesh (15 holes, in PBEsol); by 0.03 eV on average and 0.13 at most with a cutoff of 600 eV and exact projectors (9 holes, in r²SCAN). Between our thin slabs of one compound, the distance of the substrate's own lines from each other varies by up to about 0.4 eV (0.7 in SrTiO₃). No shift of a surface species from a free molecule was checked against measurements, and such a one also has the error of the face's vacuum level. The lines are for this coverage, and include the field of the species in the other cells. In three PBEsol tests outside metals, a quarter of the coverage moved a line by 0.14 to 0.37 eV, or 14 to 27% of the species' change to the vacuum level. A line also depends on its structure: bonds 0.02 Å shorter moved one molecule's Hf 4f by 0.22 eV.", "substrate": {"about": "Its own lines are of a hole on one atom near the clean slab's middle, which is only 5 Å under its outermost atoms, moved by their initial-state shifts to the mean of that element's atoms there.", "binding_energy_eV": {"Ti 2p3/2": {"r²SCAN": 463.5, "HSE06": 463.84, "PBEsol": 463.03}, "O 1s": {"r²SCAN": 535.65, "HSE06": 535.76, "PBEsol": 535.69}}, "standard_deviation_of_those_atoms'_levels_in_r²SCAN_eV": {"Ti": 0.06, "O": 0.12}, "electronic_permittivity_in_the_slab's_middle_in_r²SCAN": 5.7, "change_of_the_vacuum_level_from_the_clean_face's_in_r²SCAN_eV": -0.78}, "lines": [{"line": "N 1s", "atom": "N1", "which_is": "N in benzotriazole, bonded to 2 N, and to Ti of the surface", "atoms_like_it_with_itself": 1, "bond_lengths_ang": {"N": [1.3, 1.34], "surface Ti": [2.35]}, "height_over_the_clean_face's_outermost_heavy_atom_ang": 0.6, "binding_energy_eV": {"r²SCAN": 406.41, "HSE06": 406.57, "PBEsol": 406.44}, "shifts": [{"from": "free benzotriazole's N bonded to 2 N", "eV": {"r²SCAN": 0.26, "HSE06": 0.28, "PBEsol": 0.21}, "initial-state_part_in_r²SCAN_eV": 1.66, "final-state_part_in_r²SCAN_eV": -1.4}], "in_r²SCAN": {"bader_charge_without_and_with_the_hole_e": [-0.16, -0.43], "species'_gain_of_bader_electrons_with_the_hole": 0.14, "correction_for_the_hole's_images_already_included_eV": 2.89}}, {"line": "C 1s", "atom": "C2", "which_is": "C in benzotriazole, bonded to N and 2 C", "atoms_like_it_with_itself": 1, "bond_lengths_ang": {"N": [1.37], "C": [1.4, 1.41]}, "height_over_the_clean_face's_outermost_heavy_atom_ang": 1.9, "binding_energy_eV": {"r²SCAN": 291.25, "HSE06": 291.35, "PBEsol": 291.28}, "shifts": [{"from": "free benzotriazole's C bonded to N and 2 C (the one at 291.17 eV in r²SCAN, 1.38, 1.40 and 1.41 Å from its heavy neighbours)", "eV": {"r²SCAN": 0.07, "HSE06": 0.11, "PBEsol": 0.0}, "initial-state_part_in_r²SCAN_eV": 1.18, "final-state_part_in_r²SCAN_eV": -1.11}], "in_r²SCAN": {"bader_charge_without_and_with_the_hole_e": [0.48, -0.81], "species'_gain_of_bader_electrons_with_the_hole": 0.11, "correction_for_the_hole's_images_already_included_eV": 2.96}}, {"line": "C 1s", "atom": "C3", "which_is": "C in benzotriazole, bonded to N and 2 C", "atoms_like_it_with_itself": 1, "bond_lengths_ang": {"N": [1.35], "C": [1.4, 1.41]}, "height_over_the_clean_face's_outermost_heavy_atom_ang": 1.8, "binding_energy_eV": {"r²SCAN": 291.72, "HSE06": 291.85, "PBEsol": 291.73}, "shifts": [{"from": "free benzotriazole's C bonded to N and 2 C (the one at 291.79 eV in r²SCAN, 1.36, 1.39 and 1.41 Å from its heavy neighbours)", "eV": {"r²SCAN": -0.07, "HSE06": -0.03, "PBEsol": -0.14}, "initial-state_part_in_r²SCAN_eV": 1.05, "final-state_part_in_r²SCAN_eV": -1.12}], "in_r²SCAN": {"bader_charge_without_and_with_the_hole_e": [0.33, -0.77], "species'_gain_of_bader_electrons_with_the_hole": 0.11, "correction_for_the_hole's_images_already_included_eV": 2.96}}, {"line": "N 1s", "atom": "N4", "which_is": "N in benzotriazole, bonded to H, N and C", "atoms_like_it_with_itself": 1, "bond_lengths_ang": {"H": [1.01], "N": [1.34], "C": [1.35]}, "height_over_the_clean_face's_outermost_heavy_atom_ang": 1.0, "binding_energy_eV": {"r²SCAN": 406.78, "HSE06": 406.88, "PBEsol": 406.75}, "shifts": [{"from": "free benzotriazole's N bonded to H, C and N", "eV": {"r²SCAN": -0.15, "HSE06": -0.09, "PBEsol": -0.23}, "initial-state_part_in_r²SCAN_eV": 1.18, "final-state_part_in_r²SCAN_eV": -1.33}], "in_r²SCAN": {"bader_charge_without_and_with_the_hole_e": [-0.88, -0.97], "species'_gain_of_bader_electrons_with_the_hole": 0.13, "correction_for_the_hole's_images_already_included_eV": 2.85}}, {"line": "N 1s", "atom": "N5", "which_is": "N in benzotriazole, bonded to N and C", "atoms_like_it_with_itself": 1, "bond_lengths_ang": {"N": [1.3], "C": [1.37]}, "height_over_the_clean_face's_outermost_heavy_atom_ang": 1.1, "binding_energy_eV": {"r²SCAN": 405.3, "HSE06": 405.46, "PBEsol": 405.31}, "shifts": [{"from": "free benzotriazole's N bonded to N and C", "eV": {"r²SCAN": 0.12, "HSE06": 0.14, "PBEsol": 0.05}, "initial-state_part_in_r²SCAN_eV": 1.48, "final-state_part_in_r²SCAN_eV": -1.36}], "in_r²SCAN": {"bader_charge_without_and_with_the_hole_e": [-0.6, -0.72], "species'_gain_of_bader_electrons_with_the_hole": 0.13, "correction_for_the_hole's_images_already_included_eV": 2.87}}, {"line": "C 1s", "atom": "C6", "which_is": "C in benzotriazole, bonded to H and 2 C", "atoms_like_it_with_itself": 4, "bond_lengths_ang": {"H": [1.08], "C": [1.38, 1.4]}, "height_over_the_clean_face's_outermost_heavy_atom_ang": 2.7, "binding_energy_eV": {"r²SCAN": 290.54, "HSE06": 290.62, "PBEsol": 290.55}, "shifts": [{"from": "free benzotriazole's C bonded to H and 2 C (the mean of 4 such atoms, at 290.61 eV in r²SCAN, which lie from 290.48 to 290.77)", "eV": {"r²SCAN": -0.07, "HSE06": -0.03, "PBEsol": -0.14}, "initial-state_part_in_r²SCAN_eV": 0.92, "final-state_part_in_r²SCAN_eV": -0.99}], "in_r²SCAN": {"bader_charge_without_and_with_the_hole_e": [0.03, -1.24], "species'_gain_of_bader_electrons_with_the_hole": 0.09, "range_of_the_like_atoms'_initial-state_shifts_from_this_one_eV": [-0.11, 0.08], "correction_for_the_hole's_images_already_included_eV": 3.04}}, {"line": "Ti 2p3/2", "atom": "Ti7", "which_is": "surface Ti bonded to 5 O, and to N of the species", "atoms_like_it_with_itself": 1, "bond_lengths_ang": {"O": [1.84, 1.86, 1.91, 1.94, 1.97], "species N": [2.35]}, "height_over_the_clean_face's_outermost_heavy_atom_ang": -1.6, "binding_energy_eV": {"r²SCAN": 463.47, "HSE06": 463.78, "PBEsol": 463.04}, "shifts": [{"from": "the substrate's own line", "eV": {"r²SCAN": -0.03, "HSE06": -0.07, "PBEsol": 0.01}, "initial-state_part_in_r²SCAN_eV": -0.14, "final-state_part_in_r²SCAN_eV": 0.11}], "in_r²SCAN": {"bader_charge_without_and_with_the_hole_e": [2.32, 2.11], "correction_for_the_hole's_images_already_included_eV": 2.48}}], "agreement_of_the_functionals": {"shifts_whose_sign_they_agree_on": 1, "shifts_whose_sign_they_disagree_on": 0, "other_shifts_within_0.1_eV_of_zero_in_one_or_more": 6, "their_mean_span": "0.10 eV, or 91% of the shifts' mean size"}, "clean_face's_top_atoms'_binding_energies_in_r²SCAN_eV": ["Ti bonded to 5 O, 1.7 Å deep: 463.21"], "structure": {"about": "In Å, with z along the outward normal. The atoms with lines are numbered, and the rest of the species and the slab's nearest atoms follow.", "cell_ang": [[11.325, 0.0, 0.0], [0.0, 11.325, 0.0], [0.0, 0.0, 25.0]], "atoms": ["N1 0.00 0.00 0.00", "C2 -1.45 0.84 1.35", "C3 -1.73 -0.54 1.27", "N4 -0.78 -1.01 0.43", "N5 -0.37 1.11 0.55", "C6 -2.26 1.69 2.11", "Ti7 0.89 -0.32 -2.14", "C -3.34 1.11 2.74", "C -3.61 -0.27 2.64", "C -2.82 -1.13 1.91", "H -4.01 1.73 3.32", "H -4.48 -0.67 3.14", "H -3.04 -2.19 1.80", "H -0.63 -1.92 0.01", "H -2.06 2.75 2.16", "O 0.89 -2.04 -1.49", "O 1.10 1.50 -1.80", "O -0.96 -0.28 -2.60", "O 2.79 -0.39 -2.57", "O 0.91 -0.33 -4.12", "H 0.54 3.36 0.23", "O -2.86 -1.94 -1.49", "Ti -0.94 -0.27 -4.56", "Ti 2.77 -0.27 -4.54", "O -2.79 1.36 -1.48", "Ti 0.94 -3.72 -2.11", "O -0.96 -3.90 -2.53", "O 0.86 3.98 -0.45", "O -2.77 -4.60 -0.55", "O -3.19 -7.17 -0.71", "O 1.11 -4.79 -0.70", "Ti -2.85 -3.66 -2.04", "Ti -2.87 -0.29 -2.28", "Ti 0.98 3.18 -2.12"]}, "run_times": ["the ground state of a slab in VASP, in PBEsol and then r²SCAN, with its answer to a field (140 atoms): 1,536 s on 16 vCPUs (Intel Xeon).", "the ground state of a slab in VASP, in PBEsol and then r²SCAN and then HSE06 (140 atoms): 4,562 s on 16 vCPUs (Intel Xeon).", "a core hole of a slab in VASP, in PBEsol and then r²SCAN, 7 runs (140 atoms): 694 to 864 s each on 16 vCPUs (AMD EPYC, Intel Xeon).", "a core hole of a slab in VASP, in PBEsol and then r²SCAN and then HSE06, 7 runs (140 atoms): 2,326 to 3,433 s each on 16 vCPUs (AMD EPYC)."]}